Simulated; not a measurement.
{"formula": "LuVO4", "space_group": "I4_1/amd", "property": "Seebeck coefficient against doping and temperature", "of": {"carriers": "electrons"}, "method": {"name": "Boltzmann equation at a constant relaxation time, on r²SCAN's bands with spin–orbit coupling", "program": "The DFT code and BoltzTraP2 26.3.1", "known_error": "In our only tests with gaps over 1 eV in r²SCAN, on three oxides and TiCoSb, whose gaps reach 2.2 eV, it fell short of all 14 measured coefficients, typically by a third."}, "notes": ["BoltzTraP2 interpolated the bands from 68 k-points that symmetry leaves distinct, and misses further points near the edges by about 1 meV.", "Each mass is that of one parabolic band with as many electrons and the same conductivity or Seebeck coefficient.", "The values without an axis are for grains of all orientations side by side.", "While one sign of carrier conducts, the coefficient depends on how the relaxation time changes with energy, and not on its length. The second set of values has scattering in proportion to the density of states, which in doped crystals missed measurements by more, nearly always falling short, and sometimes had the wrong sign.", "The highest power factor is sought among the dopings of 10¹⁷ to 10²¹ per cm³ that give the coefficient the carriers' own sign, and leave the Fermi level within 0.5 eV of the gap.", "Doping only moves the Fermi level in the static crystal's bands, which is crude at 10²¹ per cm³. Phonon drag and polarons are left out, and whether the crystal can be so doped or so heated isn't calculated.", "The remaining notes are on the crystal's structure and ground state.", "In our tests on thirteen oxides of pentavalent V, the gap in r²SCAN was from 13% narrower than the measured one to 30% wider, and more often wider."], "values": {"net_doping_per_cm3": [1e+18, 1e+19, 1e+20, 1e+21], "seebeck_coefficient_microvolt_per_K": {"300 K": [-517, -321, -142, -38], "600 K": [-609, -412, -221, -74], "900 K": [-664, -466, -272, -106]}, "seebeck_coefficient_with_scattering_by_density_of_states_microvolt_per_K": {"300 K": [-465, -270, -102, -15], "600 K": [-555, -358, -170, -33], "900 K": [-606, -408, -215, -52]}, "seebeck_coefficient_by_axis_microvolt_per_K": {"a": {"300 K": [-518, -322, -142, -39], "600 K": [-610, -412, -222, -75], "900 K": [-665, -467, -272, -105]}, "c": {"300 K": [-517, -320, -141, -37], "600 K": [-608, -410, -219, -73], "900 K": [-663, -465, -271, -107]}}, "conductivity_over_relaxation_time_1e18_per_ohm_m_s": {"300 K": [0.023, 0.23, 2.2, 18], "600 K": [0.021, 0.21, 2.1, 17], "900 K": [0.019, 0.19, 1.9, 16]}, "conductivity_over_relaxation_time_by_axis_1e18_per_ohm_m_s": {"a": {"300 K": [0.02, 0.2, 2.0, 16], "600 K": [0.019, 0.19, 1.9, 16], "900 K": [0.017, 0.17, 1.7, 14]}, "c": {"300 K": [0.028, 0.28, 2.7, 22], "600 K": [0.026, 0.26, 2.5, 21], "900 K": [0.024, 0.23, 2.3, 19]}}, "fermi_level_above_the_conduction_band_bottom_eV": {"300 K": [-0.09, -0.03, 0.05, 0.27], "600 K": [-0.24, -0.12, 0.02, 0.25], "900 K": [-0.41, -0.23, -0.04, 0.23]}, "conductivity_mass_in_electron_masses": {"300 K": [1.2, 1.2, 1.3, 1.6], "600 K": [1.3, 1.3, 1.4, 1.6], "900 K": [1.5, 1.5, 1.5, 1.8]}, "seebeck_mass_in_electron_masses": {"300 K": [1.2, 1.2, 1.2, 1.3], "600 K": [1.2, 1.2, 1.2, 1.3], "900 K": [1.2, 1.2, 1.3, 1.3]}, "highest_power_factor_over_relaxation_time_1e10_W_per_m_K2_s": {"300 K": 4.5, "600 K": 12, "900 K": 20}, "doping_at_that_power_factor_per_cm3": {"300 K": 1e+20, "600 K": 3e+20, "900 K": 5e+20}, "seebeck_coefficient_at_that_power_factor_microvolt_per_K": {"300 K": -137, "600 K": -140, "900 K": -152}, "gap_of_these_bands_eV": 3.32}, "structure": {"origin_choice": 2, "cell": {"a": 7.017, "c": 6.214}, "sites": [["Lu", "4a", 0, 0.75, 0.125], ["V", "4b", 0, 0.25, 0.375], ["O", "16h", 0, 0.0632, 0.1995]], "relaxed_in": "r²SCAN", "starting_structure": "a measured one from the Crystallography Open Database"}, "ground_state": {"method": "r²SCAN", "program": "dft", "energy_above_hull_meV_per_atom": 0, "magnetic_order": "none"}, "notes_on_the_results": {"notes": ["The bands have a gap of 3.32 eV, against a gap of 3.32 eV without spin–orbit coupling.", "Within 0.3 eV of their bottom, the conduction bands have minima at Γ (one valley)."]}, "run_times": {"this_property": ["r²SCAN+SOC single point with band energies, 2 runs (12 atoms, 4×4×4 k-mesh): 23 s (bands at 56 k-points) and 27 s (bands at 36 k-points) on 16 vCPUs (AMD EPYC).", "BoltzTraP2, band interpolation and Boltzmann transport (12 atoms, 19 bands, 68 irreducible k-points): 8 s on 4 vCPUs (AMD EPYC).", "BoltzTraP2, band interpolation and search for valleys (12 atoms, 19 bands, 68 irreducible k-points): 3 s on 4 vCPUs (AMD EPYC).", "Together these used 14 vCPU-minutes."]}}